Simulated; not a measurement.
{"formula": "Cu2Au4GaSb", "space_group": "R-3m", "property": "Mössbauer parameters", "of": {"nucleus": "197Au"}, "method": {"name": "r²SCAN", "program": "dft", "known_error": "Those of linear gold(I) were 11 to 38% too small, and those of square-planar gold(III) up to 1.9 mm/s off, most of all where the measured one is near zero."}, "notes": ["Spin–orbit coupling is left out, which can move the gradients at and beside Au and Sb. In our tests it moved some heavy elements' by next to nothing, and Bi's in Bi₂Se₃ by over half.", "The line was fitted to shifts from −1.47 to +2.45 mm/s, so one outside that range may be further off."], "structure": {"cell": {"a": 4.388, "c": 24.792}, "sites": [["Cu", "6c", 0, 0, 0.2596], ["Au", "6c", 0, 0, 0.1095], ["Au", "6c", 0, 0, 0.3709], ["Ga", "3a", 0, 0, 0], ["Sb", "3b", 0, 0, 0.5]], "relaxed_in": "r²SCAN", "starting_structure": "a calculated one from the Alexandria database"}, "values": {"sites": {"Au1": {"isomer_shift_mm_per_s": null, "quadrupole_splitting_mm_per_s": 0.74, "Vzz_1e21_V_per_m2": 6.96, "asymmetry": 0, "Vzz_axis": "along c (towards a neighbouring Ga)"}, "Au2": {"isomer_shift_mm_per_s": null, "quadrupole_splitting_mm_per_s": 0.69, "Vzz_1e21_V_per_m2": 6.47, "asymmetry": 0, "Vzz_axis": "along c (towards a neighbouring Cu)"}}}, "ground_state": {"method": "r²SCAN", "program": "dft", "energy_above_hull_meV_per_atom": 125, "magnetic_order": "none"}, "notes_on_the_results": {"notes": ["The parameters are for atoms at rest. Velocities are for the γ ray of 77.3 keV. The splitting has the sign of eQVzz, for the ground level's tabulated quadrupole moment Q of +547 mb (Stone, IAEA, INDC(NDS)-0833, 2021). A site's number counts its element's sites in the structure's order.", "At Au1 the isomer shift comes out as +2.48 mm/s.", "At Au2 the isomer shift comes out as +1.62 mm/s.", "By Löwdin's projections in the DFT code, Au1's d orbitals hold 9.70 electrons, and dxy + dx²−y² − (dxz + dyz)/2 − dz² is +0.01, with z along the axis of Vzz; Au2's d orbitals hold 9.69 electrons, and dxy + dx²−y² − (dxz + dyz)/2 − dz² is −0.03, with z along the axis of Vzz. These counts move charge from anions to cations, so they compare only between sites with like neighbours, and to about 0.03 electron. A positive imbalance makes Vzz more positive, but uneven p orbitals, which aren't counted, often outweigh it.", "The isomer shift is against a source in Pt, from the density at the nucleus by a straight line that is fitted to the measured shifts of 12 sites. It misses those by nearly a fifth of their range, so the shift isn't given as a value."]}, "run_times": {"this_property": ["r²SCAN single point with electric field gradients (8 atoms, 3,200 k-points): 78 s on 4 vCPUs (Intel Xeon).", "r²SCAN single point with electric field gradients on a coarser k-mesh as a check (8 atoms, 1,350 k-points): 77 s on 4 vCPUs (Intel Xeon).", "r²SCAN single point (8 atoms, 722 k-points): 49 s on 4 vCPUs (Intel Xeon).", "Together these used 14 vCPU-minutes."]}}